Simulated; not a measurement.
{"formula": "BaNiAs2", "space_group": "Cmcm", "property": "relaxed structure and formation energy", "method": {"name": "r²SCAN", "program": "dft", "known_error": "On compounds other than oxides and halides in our tests, it missed measured formation enthalpies by 0.06 eV per atom and volumes by 1.6% on average. Its competing phases and elements may have used one too. Put on one zero, their energies agreed within 0.13 meV per atom in nine of ten, but about one magnetic run in fifty ended in another state."}, "notes": ["A learned potential took the relaxation's first steps, and DFT finished it. No distortion of lower symmetry was looked for, except any that an order of spins or orbitals brings, so the crystal may be unstable against one.", "The hull is built from a list of measured and predicted phases of these elements, in the same method. Most of those were relaxed by a learned potential and then loosely by DFT, which in a few left the potential's cell as it was.", "In our tests the cohesive energies of 22 transition metals missed by 0.4 eV per atom on average, and a compound carries its elements' errors in proportion.", "The states at the Fermi level are averaged over about 0.1 eV.", "A label such as As1 counts that element's sites, in the structure's order.", "The formation energy is relative to bcc Ba, ferromagnetic fcc Ni and black As (not its usual form).", "Our list of phases has no other structure of this formula, so none was compared."], "structure": {"cell": {"a": 4.643, "b": 16.74, "c": 4.454}, "sites": [["Ba", "4c", 0, 0.1047, 0.25], ["Ni", "4c", 0, 0.309, 0.25], ["As", "4c", 0, 0.4546, 0.25], ["As", "4c", 0, 0.7493, 0.25]], "relaxed_in": "r²SCAN", "before_relaxation": {"source": "a calculated one, made by putting other elements into a structure from the Materials Project or the Crystallography Open Database and relaxing it with the learned potential PET-OMat", "space_group": "Cmcm", "cell": {"a": 4.659, "b": 17.024, "c": 4.443}, "sites": [["Ba", "4c", 0, 0.104, 0.25], ["Ni", "4c", 0, 0.3096, 0.25], ["As", "4c", 0, 0.4547, 0.25], ["As", "4c", 0, 0.75, 0.25]]}}, "values": {"formation_energy_eV_per_atom": -0.806, "energy_above_hull_meV_per_atom": 33, "cohesive_energy_eV_per_atom": 3.91, "band_gap_eV": 0.0, "states_at_fermi_level_per_eV_per_atom": 0.36, "unenhanced_sommerfeld_coefficient_mJ_per_K2_per_mol_of_atoms": 0.86, "density_g_per_cm3": 6.64, "volume_Å3_per_atom": 21.64, "magnetic_order": "none", "dimensions_of_bonding": 3, "is_polar": false, "nearest_neighbours_Å": {"Ni–As": 2.43, "Ba–As": 3.31}, "neighbours": {"Ba": "10 As at 3.31 to 3.42 Å and 1 Ni at 3.42 Å", "Ni": "5 As (2 at 2.43, 1 at 2.44 and 2 at 2.53 Å) [NiAs₅ square pyramid]", "As1": "1 Ni at 2.44 Å, 2 As at 2.70 Å and 6 Ba (4 at 3.37 and 2 at 3.42 Å)", "As2": "4 Ni (2 at 2.43 and 2 at 2.53 Å) and 4 Ba (2 at 3.31 and 2 at 3.35 Å)"}, "shortest_distances_of_other_pairs_Å": {"Ni–Ni": 3.77}, "lowest_mixture_of_other_formulas": [{"formula": "Ba3As4", "space_group": "Fdd2", "share_of_atoms": 0.529, "formation_energy_eV_per_atom": -1.203, "structure_is_by_analogy": true}, {"formula": "BaNi9As5", "space_group": "P6_3/mmc", "share_of_atoms": 0.349, "formation_energy_eV_per_atom": -0.484, "structure_is_from": "the Materials Project"}, {"formula": "NiAs2", "space_group": "Pnnm", "share_of_atoms": 0.122, "formation_energy_eV_per_atom": -0.28, "structure_is_from": "the Materials Project"}], "energy_above_that_mixture_meV_per_atom": 33}, "notes_on_the_results": {"notes": ["Through its 10 As, Ba shares faces with 6 Ba and 5 Ni, edges with 8 Ba, and corners with 4 Ba and 6 Ni. Through its 5 As, Ni shares faces with 5 Ba, edges with 4 Ni, and corners with 6 Ba and 4 Ni (Ni–As–Ni 133°).", "The relaxed crystal is itself among the listed phases, one built by analogy with a form of BaPdAs₂.", "No lower state came from starting with parallel or opposed spins."]}, "run_times": {"relaxation_and_ground_state": ["r²SCAN single point, 10 runs (8 atoms): from 11 s (75 k-points, spin-polarised) to 25 s (512 k-points) on 4 vCPUs (AMD EPYC), summing to 2.9 min.", "r²SCAN single point, 4 runs (16 atoms, spin-polarised, light settings): from 10 s (112 k-points) to 28 s (144 k-points) on 16 vCPUs (AMD EPYC), summing to 62 s.", "r²SCAN relaxation (8 atoms, 224 k-points, 5 steps): 9 s on 16 vCPUs (AMD EPYC).", "r²SCAN single point with band energies (8 atoms, 280 k-points, bands at 220 k-points): 15 s on 16 vCPUs (AMD EPYC).", "Together these used 35 vCPU-minutes."]}}